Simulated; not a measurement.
{"formula": "La8RhIrPt2", "space_group": "P2/m", "property": "electric field gradients and quadrupole couplings", "method": {"name": "r²SCAN", "program": "dft", "known_error": "These runs use's own PAW data, which differ from the ground state's."}, "notes": ["The gradients are for atoms at rest. Vzz is the tensor's principal value of largest size. A coupling is the size of eQVzz/h, for the isotope's tabulated quadrupole moment Q (Stone, IAEA, INDC(NDS)-0833, 2021). A site's number counts its element's sites in the structure's order.", "Spin–orbit coupling is left out, which can move the gradients at and beside Ir and Pt. In our tests it moved some heavy elements' by next to nothing, and Bi's in Bi₂Se₃ by over half.", "We haven't compared a gradient at Pt with measurement, so the known error doesn't cover it."], "caution": "Some of these results are doubtful; see the notes after them.", "structure": {"cell": {"a": 6.531, "b": 8.722, "c": 6.998, "beta": 91.87}, "sites": [["La", "2m", 0.3779, 0, 0.2502], ["La", "2n", 0.3753, 0.5, 0.2505], ["La", "4o", 0.13, 0.2501, 0.7711], ["Rh", "1a", 0, 0, 0], ["Ir", "1b", 0, 0.5, 0], ["Pt", "2l", 0.5, 0.2496, 0.5]], "relaxed_in": "r²SCAN", "starting_structure": "a calculated one from the Alexandria database"}, "values": {"sites": {"La1": {"Vzz_1e21_V_per_m2": 9.09, "asymmetry": 0.14, "isotope": "139La", "quadrupole_coupling_size_MHz": 45.3, "highest_NQR_line_MHz": 9.68}, "La2": {"Vzz_1e21_V_per_m2": 9.24, "asymmetry": 0.03, "isotope": "139La", "quadrupole_coupling_size_MHz": 46.0, "highest_NQR_line_MHz": 9.86}, "La3": {"Vzz_1e21_V_per_m2": 9.03, "asymmetry": 0.43, "isotope": "139La", "quadrupole_coupling_size_MHz": 45.0, "highest_NQR_line_MHz": 9.46}, "Rh": {"Vzz_1e21_V_per_m2": 10.8, "asymmetry": 0.78}, "Ir": {"Vzz_1e21_V_per_m2": 25.9, "asymmetry": 0.71, "Vzz_axis": "along b", "isotope": "191Ir", "quadrupole_coupling_size_MHz": 511, "highest_NQR_line_MHz": 276}, "Pt": {"Vzz_1e21_V_per_m2": -35.6, "asymmetry": 0.62}}}, "ground_state": {"method": "r²SCAN", "program": "dft", "energy_above_hull_meV_per_atom": 52, "magnetic_order": "none"}, "notes_on_the_results": {"notes": ["By Löwdin's projections in the DFT code, Ir's d orbitals hold 8.05 electrons, and dxy + dx²−y² − (dxz + dyz)/2 − dz² is +0.01, with z along the axis of Vzz. These counts move charge from anions to cations, so they compare only between sites with like neighbours, and to about 0.03 electron. A positive imbalance makes Vzz more positive, but uneven p orbitals, which aren't counted, often outweigh it.", "The gradient at Pt is what is left of large parts that cancel.", "The gradient at Ir is less sure than the known error says.", "At La1, La2, La3, Rh and Pt, a coarser mesh of k-points may change the gradient by up to a quarter, or by 0.04 × 10²¹ V/m² where it is small."]}, "run_times": {"this_property": ["r²SCAN single point with electric field gradients (12 atoms, 490 k-points): 5.1 min on 4 vCPUs (Intel Xeon).", "r²SCAN single point with electric field gradients on a coarser k-mesh as a check (12 atoms, 224 k-points): 3.9 min on 4 vCPUs (Intel Xeon).", "r²SCAN single point (12 atoms, 224 k-points): 26 s on 16 vCPUs (AMD EPYC).", "Together these used 43 vCPU-minutes."]}}